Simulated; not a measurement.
{"formula": "K8Na3Tl13", "space_group": "R-3m", "property": "surface energy and work function", "of": {"face": "(1 0 -1 1)", "termination": "half a plane of Na, with 2 K at 0.43 Å beneath it as cut"}, "method": {"name": "r²SCAN on a slab", "program": "dft", "known_error": "In our r²SCAN tests, work functions were 0.2 eV too low on average and up to 0.7 (37 faces of 16 crystals), and five elements' mean surface energies within 21% of measurement; compounds' are untested."}, "notes": ["The surface stress is rough: in our test on one face of a metal, it went from 0.8 to 1.9 N/m with the mesh and the thickness.", "The cut leaves half of one plane on each side, and a face that ends in a whole plane can have very different values.", "The slab is bare and stoichiometric. A learned potential (PET-OMat) chose its cut and starting positions, from which r²SCAN relaxed it. A reconstruction may have been missed, and no other thickness was tried.", "The values leave out spin–orbit coupling."], "caution": "Some of these results are doubtful; see the notes after them.", "structure": {"cell": {"a": 11.127, "c": 23.388}, "sites": [["K", "6c", 0, 0, 0.2398], ["K", "18h", 0.1334, 0.8666, 0.4143], ["Na", "9d", 0.5, 0, 0.5], ["Tl", "3a", 0, 0, 0], ["Tl", "18h", 0.1085, 0.8915, 0.1057], ["Tl", "18h", 0.165, 0.835, 0.6905]], "relaxed_in": "r²SCAN", "starting_structure": "a calculated one from the Materials Cloud three-dimensional crystals database, as copied in the data set Massive Atomic Diversity", "slab": {"atoms": 96, "thickness_A": 17.8, "surface_cell": {"a": 10.1, "b": 18.7, "gamma": 96.6}}}, "values": {"surface_energy_J_per_m2": 0.29, "work_function_eV": 2.02, "tensile_surface_stress_averaged_over_directions_N_per_m": 0.1, "outer_atoms_move_out_from_slab_middle_A": {"Na": 0.09}}, "ground_state": {"method": "r²SCAN", "program": "dft", "energy_above_hull_meV_per_atom": 0, "magnetic_order": "none"}, "notes_on_the_results": {"notes": ["The atoms of so soft a crystal can stay where the learned potential left them, with forces under the limit, so the outer atoms' moves are unsure.", "The cut breaks 14.9 K–Tl (3.57 to 3.82 Å), 6.4 K–K (4.00 to 4.45 Å), 3.2 K–Na (3.64 to 4.10 Å) and 3.2 Na–Tl (3.16 to 3.34 Å) bonds per nm², besides 2.1 K–K (4.76 Å) contacts, for the two new faces together.", "Another cut of this face gives 0.29 J/m², as the mean of its two sides."]}, "run_times": {"this_property": ["The learned potential PET-OMat, first guess at the structure, which DFT may not use (24 atoms): 8 s on 4 vCPUs (AMD EPYC).", "The learned potential PET-OMat, screening and relaxations of candidate slabs, 3 runs (at most 112 atoms): from 1.7 min (1 face) to 5.5 min (13 faces) on 16 vCPUs (AMD EPYC), summing to 9.4 min.", "r²SCAN relaxation in a fixed cell, 6 runs (cell with vacuum): from 80 s (48 atoms, 16 k-points, 6 steps) to 7.6 min (96 atoms, 8 k-points, 11 steps) on 16 vCPUs (AMD EPYC), summing to 19 min.", "r²SCAN single point, 11 runs: from 50 s (24 atoms, 225 k-points) to 4.9 min (96 atoms, 18 k-points, cell with vacuum) on 16 vCPUs (AMD EPYC), summing to 22 min.", "Together these used 14 vCPU-hours.", "These runs were for 6 cuts of its faces together."]}}